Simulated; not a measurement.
{"formula": "Co2Ni3", "space_group": "I4/mmm", "property": "magnetic moments under pressure", "method": {"name": "r²SCAN, from cells of slightly less and more volume with the shape and atoms relaxed, at 0 K", "program": "dft", "known_error": "In our tests of r²SCAN on three strongly magnetic metals, the net moment's fall with pressure was within 12% of the measured one in two of them, but three times too small in YFe₂, and in 29 crystals whose d ln m/d ln V was 1 or more, another meta-GGA found no magnetic order in half, and typically differed by a factor of two in the rest."}, "notes": ["The remaining notes are on the crystal's structure and ground state.", "r²SCAN puts the magnetic metals Cr, Fe and Co too low in energy beside many of their compounds, so one that has been made can seem unstable, most of all where that element is among its competing phases.", "r²SCAN can give a metal moments that are too large, or that the real one lacks, and can choose the wrong order."], "structure": {"cell": {"a": 2.442, "c": 17.765}, "sites": [["Co", "4e", 0, 0, 0.3991], ["Ni", "2a", 0, 0, 0], ["Ni", "4e", 0, 0, 0.2]], "relaxed_in": "r²SCAN", "starting_structure": "a calculated one from the Alexandria database"}, "values": {"log_moment_slope_with_log_volume": 0.46, "hydrostatic_bulk_modulus_GPa": 223}, "ground_state": {"method": "r²SCAN", "program": "dft", "energy_above_hull_meV_per_atom": 8, "magnetic_order": "ferromagnetic"}, "notes_on_the_results": {"notes": ["With 2% less and more volume (steps of 0.02 in ln V), and the shape and atoms relaxed, in the same magnetic order, the pressure changes by +4.67 and −4.26 GPa, which is a bulk modulus of 223 GPa. Each 1% of volume changes a by 0.33% and c by 0.34%.", "The integral of the spin density's size, which is 1.40 μB per atom, changes by −0.97% when squeezed and by +0.88% when stretched, so d ln m/d ln V is 0.46. The net moment changes by −0.041 and +0.034 μB per formula unit."]}, "run_times": {"this_property": ["r²SCAN relaxation in a fixed cell, 5 runs (5 atoms, 1,600 k-points, spin-polarised): from 8 s (1 step) to 15 s (3 steps) on 16 vCPUs (AMD EPYC), summing to 62 s."]}}